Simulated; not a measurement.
{"formula": "ZnSe", "space_group": "F-43m", "property": "point defect", "of": {"defect": "Ni on Zn's site"}, "method": {"name": "DD-RSH-CAM supercell at one k-point, with the atoms relaxed from where r²SCAN left them after a search in PBEsol, and corrected for its size, with r²SCAN's changes of energy in a larger supercell of 128 atoms", "program": "VASP 6.6.1, with our DFT code for the band gap and the permittivities, and pydefect 0.10.1 for the correction", "known_error": "Only four levels of V to Ni in semiconductors were checked, which were 0.5 eV from measured ones on average and up to 1.2; those tests had no larger supercell and no relaxation in the hybrid. This method failed a later check on 3d metals on a host atom's site, though it would have passed without the cases in Ge. It missed 4 of 13 measured levels, and we allowed at most a fifth. With each missed one put at a band edge, it was off by 27% of the gap on average, and a guess of mid-gap by 28%. That leaves out 32 more, which it hadn't settled or hadn't been run for. Of the 8 in hosts other than Ge it missed 1, and was off by 19%, against that guess's 23%."}, "notes": ["Where Ni has a partly filled d or f shell, its levels are less sure, since its starting structures and spins come from semilocal functionals, and a hybrid too can misplace such a shell.", "An electron that might trap itself beside it wasn't sought. Only the nearest neighbours are listed, so longer bonds may be left out.", "The remaining notes are on the crystal's structure and ground state.", "The gap in r²SCAN is typically 20 to 30% too narrow, by our tests."], "structure": {"cell": {"a": 5.666}, "sites": [["Zn", "4a", 0, 0, 0], ["Se", "4c", 0.25, 0.25, 0.25]], "relaxed_in": "r²SCAN", "starting_structure": "a measured one from the Crystallography Open Database"}, "values": {"host_band_gap_eV": 3.06, "stable_charges": [0], "transition_levels": []}, "ground_state": {"method": "r²SCAN", "program": "our DFT code", "energy_above_hull_meV_per_atom": 0, "magnetic_order": "none"}, "notes_on_the_results": {"notes": ["Charges from +2 to −2 were calculated, in a supercell of 54 atoms whose images lie 12.0 Å apart. There, at one mean-value k-point, away from Γ, VASP relaxed 23 defect structures with PBEsol, and then, with r²SCAN, the best at each charge that the defect held. A relaxation stops, often at its first step in the second functional, once it is predicted to gain under 4 meV more in the first or 8 meV in the second, and that gain is counted. One that runs out of steps may have up to 50 meV left. The size correction (after Kumagai and Oba) uses a static permittivity of 9.5.", "VASP then relaxed the perfect cell and six of the defect's structures in DD-RSH-CAM, on the same lattice. The perfect cell's atoms hardly moved. The valence-band top is the perfect cell's highest level, moved by r²SCAN's step from its k-point to the true top, and the gap of 3.1 eV is DD-RSH-CAM's by our DFT code. DD-RSH-CAM's share of exact exchange falls from 100% at short range to 16% at long range, which is the inverse of the crystal's electronic permittivity, and is half way between at 0.4 Å.", "With r²SCAN, VASP also relaxed the states that are stable or nearly so in a larger supercell, of 128 atoms whose images lie 16.0 Å apart, and corrected them likewise. That changed their energies by −0.01 eV at +1, +0.04 eV at 0 and +0.01 eV at −1. DD-RSH-CAM wasn't run in that cell, and its energies at those charges are given the same changes.", "The defect is neutral at every Fermi level, with no level found in the gap. No positive state was found to be stable in the gap. No negative state was found to be stable in the gap (though the crossing (0/−1) lies only 0.27 eV inside the conduction band).", "Counting from the valence-band top, the study from r²SCAN's energies, in HSE06's gap of 2.4 eV, has (+1/0) at 0.26 eV; (0/−1) at 1.83 eV. That puts (+1/0) 2.15 eV and (0/−1) 0.59 eV below HSE06's conduction-band bottom.", "At a charge of 0, with two unpaired electrons and 97% of the atoms' spin on one Ni, it has 4 Se at 2.47 Å, where Zn had 4 Se at 2.45 Å.", "In DD-RSH-CAM some of the charge is in a band at a charge of +2 and +1, so those are left out.", "The defect's own relaxation in DD-RSH-CAM gained 0.04 eV at 0, 0.03 eV at −1 and 0.01 eV at −2.", "These further numbers aren't settled. A state at a charge of +1 isn't counted, since some of the charge is in a band. If it is counted, then by DD-RSH-CAM's own states, at +2, +1, 0, −1 and −2, (+1/0) lies 0.13 eV above the valence-band top. The energy of so spread a hole depends on the cell. At its one k-point, the perfect crystal's highest filled level lies 0.07 eV below the valence-band top, and the hole gains up to 0.26 eV by exchange with itself.", "The functionals r²SCAN, HSE06 and DD-RSH-CAM disagree on whether this defect can turn positive (a donor level) or negative (an acceptor level): in r²SCAN it is stable at a charge of +1, 0 and −1; in HSE06 at 0 and −1; in DD-RSH-CAM at 0. A level counts here however deep it is, and needn't dope the crystal. Further charges may be stable in r²SCAN. The one level that can be compared is (0/−1): r²SCAN and HSE06 put it 75% and 75% of the way up their gaps, and differ by under 1% of the gap. These results aren't independent: each hybrid starts from r²SCAN's structures and spins and tries no other charge, and r²SCAN takes HSE06's band edges.", "Across a series of dopants on Zn's site in this crystal, r²SCAN, HSE06 and DD-RSH-CAM mostly agree on the trend of the levels that all three give as values. Among 9 dopants, 42 pairs of those levels have the same charges and lie at least 5% of the gap apart in some functional, and all three put 40 of these pairs in the same order. That leaves out any level that one of them doesn't settle, on which they may agree less. On whether a dopant can turn positive, negative, both or neither anywhere in the gap, they agree for 8 of the 11 whose stable charges all three give."]}, "run_times": {"this_property": ["Our DFT code, r²SCAN DFPT permittivity and Born charges with their ground state (2 atoms, 7×7×7 k-mesh, 10×10×10 k-mesh for the density and further k-points of its own for the field's response): 10 s on 4 vCPUs (Intel Xeon).", "Our DFT code, RPA@r²SCAN dielectric matrix at one q-point with its ground state (2 atoms, 2×2×2 k-mesh, 408 empty bands, 150 eV screening cutoff): 2 s on 4 vCPUs (AMD EPYC).", "Our DFT code, DD-RSH-CAM single point (2 atoms, 6×6×6 k-mesh): 6 s on 16 vCPUs (AMD EPYC).", "Our DFT code, r²SCAN single point (2 atoms, 6×6×6 k-mesh): 4 s on 4 vCPUs (Intel Xeon).", "Our DFT code, HSE06 single point (2 atoms, 6×6×6 k-mesh): 4 s on 16 vCPUs (Intel Xeon).", "Our DFT code, r²SCAN single point with band energies (2 atoms, 7×7×7 k-mesh, bands at 4 k-points): 4 s on 4 vCPUs (Intel Xeon).", "Our DFT code, r²SCAN DFPT Γ-point phonons, permittivity and Born charges with their ground state (2 atoms, 7×7×7 k-mesh, 10×10×10 k-mesh for the density and further k-points of its own for the field's response): 21 s on 4 vCPUs (Intel Xeon).", "pydefect, finite-size charge corrections, 30 runs: 2 to 3 s each on 4 vCPUs, summing to 65 s.", "Its runs, timed or not, include those on the perfect crystal, and the semilocal search for the defect's structures."]}}